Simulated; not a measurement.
{"formula": "CrMn", "space_group": "Pm-3m", "property": "magnetic moments under pressure", "method": {"name": "r²SCAN, from cells of slightly less and more volume with the shape and atoms relaxed, at 0 K", "program": "dft", "known_error": "In our tests of r²SCAN on three strongly magnetic metals, the net moment's fall with pressure was within 12% of the measured one in two of them, but three times too small in YFe₂, and in 29 crystals whose d ln m/d ln V was 1 or more, another meta-GGA found no magnetic order in half, and typically differed by a factor of two in the rest."}, "notes": ["r²SCAN can give V, Cr or Mn moments that are too large, or that the real metal lacks, and may then make it far too soft. In one test, on ten metals in which a third or more of the atoms were of those elements and had at least 1 μB, three bulk moduli were 24 to 43% below the measured ones, and the rest within 18%.", "The remaining notes are on the crystal's structure and ground state.", "r²SCAN puts the magnetic metals Cr, Fe and Co too low in energy beside many of their compounds, so one that has been made can seem unstable, most of all where that element is among its competing phases.", "r²SCAN can give a metal moments that are too large, or that the real one lacks, and can choose the wrong order.", "r²SCAN's large moments on Cr or Mn made several metals' volumes over 5% too large in our tests."], "structure": {"cell": {"a": 3.044}, "sites": [["Cr", "1a", 0, 0, 0], ["Mn", "1b", 0.5, 0.5, 0.5]], "relaxed_in": "r²SCAN", "starting_structure": "a calculated one from the Open Quantum Materials Database"}, "values": {"log_moment_slope_with_log_volume": 0.93, "hydrostatic_bulk_modulus_GPa": 83.1}, "ground_state": {"method": "r²SCAN", "program": "dft", "energy_above_hull_meV_per_atom": 23, "magnetic_order": "ferrimagnetic"}, "notes_on_the_results": {"notes": ["With 2% less and more volume (steps of 0.02 in ln V), and the shape and atoms relaxed, in the same magnetic order, the pressure changes by +1.70 and −1.62 GPa, which is a bulk modulus of 83.1 GPa.", "The integral of the spin density's size, which is 3.53 μB per atom, changes by −1.92% when squeezed and by +1.80% when stretched, so d ln m/d ln V is 0.93. The net moment changes by +0.037 and −0.039 μB per formula unit."]}, "run_times": {"this_property": ["r²SCAN relaxation in a fixed cell, 3 runs (2 atoms, 8,788 k-points, spin-polarised, 1 step): 12 to 18 s each on 4 vCPUs (Intel Xeon), summing to 48 s."]}}